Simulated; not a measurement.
{"formula": "CsKSe", "space_group": "Pnma", "property": "spin–orbit splittings at the band edges", "method": {"name": "r²SCAN with spin–orbit coupling", "program": "dft", "known_error": "In our tests on 11 semiconductors with no atom heavier than tellurium, r²SCAN's split-off energies were typically 5% under the measured ones (in Carrier and Wei, arXiv:cond-mat/0403409), while its gaps are usually too narrow, and its spin splittings have had only one test against measurement (Sakano et al., arXiv:1205.3005)."}, "notes": ["The bands, and so the gap, were made self-consistent with spin–orbit coupling, with no atom moved.", "The crystal has an inversion, which with time reversal keeps every level twofold, so no band's spins are split.", "The remaining notes are on the crystal's structure and ground state.", "The gap in r²SCAN+rVV10 is typically 20 to 30% too narrow, by our tests."], "caution": "Some of these results are doubtful; see the notes after them.", "structure": {"cell": {"a": 8.775, "b": 5.34, "c": 9.617}, "sites": [["Cs", "4c", 0.0139, 0.25, 0.1858], ["K", "4c", 0.1499, 0.25, 0.5781], ["Se", "4c", 0.2768, 0.25, 0.8968]], "relaxed_in": "r²SCAN+rVV10", "starting_structure": "a calculated one from the Open Quantum Materials Database"}, "values": {"r²SCAN_gap_without_the_coupling_eV": 2.85, "r²SCAN_gap_with_the_coupling_eV": 2.78, "valence_top_at": "Γ", "conduction_bottom_at": "Γ", "valence_spin_splitting_meV": 0, "valence_spin_splitting_coefficient_α_eV_Å": 0, "conduction_spin_splitting_meV": 0, "conduction_spin_splitting_coefficient_α_eV_Å": 0}, "ground_state": {"method": "r²SCAN+rVV10", "program": "dft", "energy_above_hull_meV_per_atom": 0, "magnetic_order": "none"}, "notes_on_the_results": {"notes": ["Without the coupling, the valence edge at Γ has three levels within 59 meV. With it, the second pair of levels there lies 48 meV lower than the first, and the third 132 meV lower. The closest fit to one threefold level has a split-off energy of 100 meV. That doesn't count as a value, since without the coupling another level lies only 80 meV beyond them, and may be among those pairs.", "Without the coupling, the conduction edge isn't a threefold level that lies clear of the other bands, so it gets no split-off energy."]}, "run_times": {"this_property": ["r²SCAN single point, 2 runs (12 atoms): 16 s (24 k-points) and 30 s (90 k-points) on 4 vCPUs (Intel Xeon).", "r²SCAN single point with band energies, 3 runs (12 atoms, 24 k-points): from 10 s (bands at 6 k-points) to 34 s (bands at 35 k-points) on 4 vCPUs (Intel Xeon), summing to 63 s.", "r²SCAN+SOC single point with band energies (12 atoms, 24 k-points, with a search for the band edges over many further k-points): 14 s on 16 vCPUs (Intel Xeon).", "Together these used 11 vCPU-minutes."]}}